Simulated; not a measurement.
{"formula": "Sc2O3", "space_group": "Ia-3", "property": "Seebeck coefficient against doping and temperature", "of": {"carriers": "holes"}, "method": {"name": "Boltzmann equation at a constant relaxation time, on HSE06's bands with spin–orbit coupling, as our own script fitted them to its levels and r²SCAN's", "program": "Our DFT code and BoltzTraP2 26.3.1", "known_error": "In our only tests with gaps over 1 eV in r²SCAN, on three oxides and TiCoSb, whose gaps reach 2.2 eV, it fell short of all 14 measured coefficients, typically by a third."}, "notes": ["BoltzTraP2 interpolated the bands from 46 k-points that symmetry leaves distinct, and misses further points near the edges by about 3 meV.", "Each mass is that of one parabolic band with as many holes and the same conductivity or Seebeck coefficient.", "While one sign of carrier conducts, the coefficient depends on how the relaxation time changes with energy, and not on its length. The second set of values has scattering in proportion to the density of states, which in doped crystals missed measurements by more, nearly always falling short, and sometimes had the wrong sign.", "Doping only moves the Fermi level in the static crystal's bands, which is crude at 10²¹ per cm³. Phonon drag and polarons are left out, and whether the crystal can be so doped or so heated isn't calculated.", "The remaining notes are on the crystal's structure and ground state.", "The gap in r²SCAN is typically 20 to 30% too narrow, by our tests."], "caution": "Some of these results are doubtful; see the notes after them.", "values": {"net_doping_per_cm3": [1e+18, 1e+19, 1e+20, 1e+21], "seebeck_coefficient_microvolt_per_K": {"300 K": [751, 553, 355, 163], "600 K": [799, 600, 402, 201], "900 K": [821, 622, 424, 223]}, "seebeck_coefficient_with_scattering_by_density_of_states_microvolt_per_K": {"300 K": [714, 516, 322, 153], "600 K": [793, 595, 397, 201], "900 K": [816, 617, 419, 218]}, "conductivity_over_relaxation_time_1e18_per_ohm_m_s": {"300 K": [0.008, 0.08, 0.79, 7.5], "600 K": [0.0066, 0.066, 0.66, 6.3], "900 K": [0.0055, 0.055, 0.54, 5.2]}, "fermi_level_below_the_valence_band_top_eV": {"300 K": [-0.16, -0.1, -0.04, 0.03], "600 K": [-0.38, -0.26, -0.14, -0.01], "900 K": [-0.61, -0.43, -0.25, -0.06]}, "conductivity_mass_in_electron_masses": {"300 K": [3.5, 3.5, 3.6, 3.8], "600 K": [4.3, 4.3, 4.3, 4.5], "900 K": [5.2, 5.2, 5.2, 5.4]}, "seebeck_mass_in_electron_masses": {"300 K": [7.3, 7.3, 7.3, 6.9], "600 K": [5.3, 5.3, 5.3, 4.8], "900 K": [4.2, 4.2, 4.2, 3.9]}, "highest_power_factor_over_relaxation_time_1e10_W_per_m_K2_s": {"300 K": 20, "600 K": 25, "900 K": 26}, "doping_at_that_power_factor_per_cm3": {"300 K": 9e+20, "600 K": 1e+21, "900 K": 1e+21}, "seebeck_coefficient_at_that_power_factor_microvolt_per_K": {"300 K": 172, "600 K": 201, "900 K": 223}, "gap_of_these_bands_eV": 5.68}, "structure": {"cell": {"a": 9.836}, "sites": [["Sc", "8a", 0, 0, 0], ["Sc", "24d", 0.2859, 0, 0.25], ["O", "48e", 0.0955, 0.1415, 0.6311]], "relaxed_in": "r²SCAN", "starting_structure": "a measured one from the Crystallography Open Database"}, "ground_state": {"method": "r²SCAN", "program": "our DFT code", "energy_above_hull_meV_per_atom": 0, "magnetic_order": "none"}, "notes_on_the_results": {"notes": ["The bands are r²SCAN's, corrected by a fit to HSE06's own levels at 33 k-points. Near the edges the fit misses a point that is left out of it by about 2 meV, on average.", "The bands have a gap of 5.68 eV, against a gap of 4.43 eV in r²SCAN with spin–orbit coupling.", "Within 0.3 eV of their top, the valence bands have maxima at Γ (one valley, shared by 2 bands), at Γ (one valley, 0.03 eV lower) and at H (one valley, 0.29 eV lower). Valleys with a barrier of under 15 meV between them count as one.", "The highest power factor is sought among the dopings of 10¹⁷ to 10²¹ per cm³ that give the coefficient the carriers' own sign, and leave the Fermi level within 0.5 eV of the gap. At 600 and 900 K it is still rising at one of those limits.", "The remaining notes are on the crystal's structure and ground state.", "Only estimates put some other structures of this formula higher, so one may still be lower. They rest partly on a stored DFT result in ABINIT's r²SCAN, shifted by a fit to the scale of our DFT code's r²SCAN, and partly on a structure that a learned potential relaxed, and DFT didn't."]}, "run_times": {"this_property": ["Our DFT code, r²SCAN+SOC single point with band energies, 5 runs (40 atoms, 3×3×3 k-mesh): from 2.5 min (bands at 3 k-points) to 5.1 min (bands at 11 k-points) on 16 vCPUs, summing to 17 min.", "Gaussian-process model of a hybrid's correction to the bands, 3 runs: 1 to 2 s each on 4 vCPUs (Intel Xeon), summing to 4 s.", "Our DFT code, HSE06+SOC single point with band energies, 5 runs (40 atoms, 2×2×2 k-mesh, bands at 6 k-points, light settings): 4.8 to 14 min each on 32 vCPUs (AMD EPYC), summing to 38 min.", "BoltzTraP2, band interpolation and Boltzmann transport (40 atoms, 35 bands, 46 irreducible k-points): 8 s on 4 vCPUs (Intel Xeon).", "BoltzTraP2, band interpolation and search for valleys (40 atoms, 35 bands, 46 irreducible k-points): 2 s on 4 vCPUs (Intel Xeon).", "Together these used 25 vCPU-hours."]}}